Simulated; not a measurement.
{"formula": "C10H8Cu3I3N2S", "space_group": "P-1", "property": "band gap", "method": {"name": "HSE06, without phonons or spin–orbit coupling, but for the values that name the coupling", "program": "dft", "known_error": "In our tests on 80 compounds of Cu or Ag, HSE06 missed the measured gap by 0.35 eV on average, and was usually too narrow."}, "notes": ["The change that spin–orbit coupling makes to the gap is from HSE06 made self-consistent with it.", "Coordinates of k are in the reciprocal axes of the conventional cell.", "The remaining notes are on the crystal's structure and ground state.", "r²SCAN binds monovalent Cu in halides too weakly against divalent Cu and the metal, by 0.3 to 0.5 eV for each Cu atom in our tests against measurement. So it makes the real CuCl, CuBr and CuI unstable, and halides with less Cu too stable."], "structure": {"cell": {"a": 9.6, "b": 9.935, "c": 10.126, "alpha": 61.63, "beta": 62.34, "gamma": 80.67}, "sites": [["N", "2i", 0.0528, 0.3207, 0.361], ["N", "2i", 0.3321, 0.7359, 0.0604], ["H", "2i", 0.0383, 0.3561, 0.1495], ["H", "2i", 0.0844, 0.3059, 0.5559], ["H", "2i", 0.1505, 0.8593, 0.0127], ["H", "2i", 0.2014, 0.6046, 0.9637], ["H", "2i", 0.2487, 0.5505, 0.389], ["H", "2i", 0.2903, 0.1442, 0.1123], ["H", "2i", 0.3218, 0.1006, 0.7988], ["H", "2i", 0.4779, 0.3736, 0.8975], ["Cu", "2i", 0.0841, 0.8786, 0.4903], ["Cu", "2i", 0.3226, 0.9506, 0.5163], ["Cu", "2i", 0.4663, 0.6448, 0.4691], ["C", "2i", 0.0853, 0.4039, 0.1984], ["C", "2i", 0.1109, 0.3755, 0.4249], ["C", "2i", 0.1755, 0.5422, 0.0951], ["C", "2i", 0.2031, 0.5123, 0.3315], ["C", "2i", 0.2347, 0.5957, 0.1646], ["C", "2i", 0.2745, 0.8671, 0.9798], ["C", "2i", 0.3705, 0.9983, 0.8628], ["C", "2i", 0.413, 0.1381, 0.088], ["C", "2i", 0.4671, 0.0028, 0.1809], ["C", "2i", 0.4858, 0.7343, 0.0305], ["S", "2i", 0.3396, 0.8432, 0.3477], ["I", "2i", 0.04, 0.9639, 0.7253], ["I", "2i", 0.2654, 0.416, 0.7247], ["I", "2i", 0.4762, 0.2244, 0.3704]], "relaxed_in": "r²SCAN+rVV10", "starting_structure": "a measured one from the Crystallography Open Database"}, "values": {"band_gap_eV": 2.11, "gap_type": "indirect", "valence_top_at": "zone-boundary point k = (0, 0, 0.5)", "conduction_bottom_at": "zone-boundary point k = (0, 0.5, 0.5)", "least_direct_gap_eV": 2.17, "least_direct_gap_at": "zone-boundary point k = (0, 0, 0.5)", "band_gap_with_spin_orbit_eV": 2.03, "least_direct_gap_with_spin_orbit_eV": 2.09}, "ground_state": {"method": "r²SCAN+rVV10", "program": "dft", "energy_above_hull_meV_per_atom": 230, "band_gap_eV": 1.21, "band_gap_with_spin_orbit_eV": 1.18, "magnetic_order": "none"}, "run_times": {"this_property": ["HSE06 single point with band energies, 2 runs (54 atoms): 42 s (8 k-points, bands at 2 k-points) and 64 s (12 k-points, bands at 7 k-points) on 32 vCPUs (AMD EPYC).", "HSE06+SOC single point with band energies (54 atoms, 8 k-points, bands at 2 k-points): 4.3 min on 32 vCPUs (AMD EPYC).", "Together these used 3.2 vCPU-hours."]}}